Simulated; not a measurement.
{"formula": "Ac2GeI2", "space_group": "R-3m", "property": "refractive index and optical absorption", "method": {"name": "r²SCAN+rVV10 by independent particles, moved to HSE06's gap, without excitons, local fields, phonons or spin–orbit coupling", "program": "dft", "known_error": "In our tests on 54 crystals with direct gaps over 1.2 eV, it missed the refractive index measured below the gap by 3% on average, while Abbe numbers were about a quarter too high, and absorption near the edge was often only half the measured."}, "notes": ["Local fields would lower the index and the absorption most for light polarised perpendicular to its layers. In our tests on four layered semiconductors, that index less the one within the layers was 0.2 to 0.6 too high, so a large birefringence may be half the real one, and a small one many times too small or of the wrong sign. If p, d or f levels of I form a band edge, spin–orbit coupling mixes them, which can brighten a weak or forbidden transition, though not one that parity forbids, and can shrink the spread between polarisations.", "Coordinates of k are in the reciprocal axes of the conventional cell."], "caution": "Some of these results are doubtful; see the notes after them.", "values": {"refractive_index_at_long_wavelengths": 3.08, "electronic_permittivity": 9.48, "refractive_index_at_589_nm": 2.41, "refractive_index_at_589_nm_by_polarisation": {"across c": 2.08, "along c": 3.0}, "birefringence_at_long_wavelengths": 0.577, "birefringence_at_589_nm": 0.928, "abbe_number": null, "onset_of_direct_absorption_at_1_per_μm_eV": 0.88, "onset_above_band_gap_eV": 0.01, "onset_of_direct_absorption_at_10_per_μm_eV": 0.91, "direct_absorption_at_589_nm_per_μm": 20, "efficiency_of_an_ideal_solar_cell_0.5_μm_thick_by_direct_absorption_percent": 28.2}, "structure": {"cell": {"a": 4.651, "c": 33.017}, "sites": [["Ac", "6c", 0, 0, 0.3857], ["Ge", "3a", 0, 0, 0], ["I", "6c", 0, 0, 0.2168]], "relaxed_in": "r²SCAN+rVV10", "starting_structure": "a calculated one, made by putting other elements into a structure from the Materials Project or the Crystallography Open Database and relaxing it with the learned potential PET-OMat"}, "ground_state": {"method": "r²SCAN+rVV10", "program": "dft", "energy_above_hull_meV_per_atom": 0, "magnetic_order": "none"}, "notes_on_the_results": {"notes": ["Every transition is moved up by 0.20 eV, which makes the least direct gap 0.88 eV, as in HSE06. That is also its band gap, to within 0.02 eV.", "The transition across r²SCAN+rVV10's least direct gap, at the zone-boundary point k = (0.5, 0, 0.5), is weak: its Kane energy 2|p|²/m is 0.86 eV, as a mean over polarisations (1.3 across c and 0.00 along c). No transition at that point up to 3.0 eV higher has a mean Kane energy of 1 eV. But absorption is strong just above that gap, so the transition across the least direct gap doesn't describe the edge.", "Some polarisation reaches 1 per μm at 0.88 eV, and at 1.08 eV all of them do, a spread of 0.20 eV. By axis, it is first reached at 0.88 eV across c and 1.08 eV along c.", "Up to 8 eV, the mean ε₂, smoothed by 0.1 eV, has peaks of 8.2 at 1.0 eV, 4.3 at 2.0 eV, 9.2 at 4.8 eV and 5.5 at 7.7 eV.", "Light of 589 nm lies above the direct gap, so the index there is the real part of a complex one, which we haven't tested and which can change fast with the wavelength. The mean index doesn't rise from 656 nm to 486, where it is 2.75 and 2.14, so it has no Abbe number.", "Sunlight (AM1.5G) offers 52.1 mA/cm² above the band gap of 0.87 eV, of which a film 500 nm thick on a mirror, with no reflection at its front, absorbs 52.1. With only the radiative loss of a perfect absorber with that gap, a film's efficiency would be 28.2%.", "Spin–orbit coupling, which is left out, narrows the least direct gap by 0.08 eV, and may move the onsets by as much.", "The onsets share the error of HSE06's gap. In our tests on 27 semiconductors to which it gave under 1 eV, HSE06 missed the measured gap by 0.2 eV on average.", "The remaining notes are on the crystal's structure and ground state.", "An estimate puts this formula's other structure higher. It rests on a stored DFT result in the DFT code's r²SCAN+D4, shifted by a fit to the scale of the DFT code's r²SCAN+rVV10. Only the shift depends on a structure that a learned potential relaxed.", "At its size, the gap in r²SCAN+rVV10 is typically 20 to 40% too narrow, by our tests, and can be under half the real one."]}, "run_times": {"this_property": ["HSE06 single point with band energies (5 atoms, 100 k-points, bands at 2 k-points): 23 s on 16 vCPUs (AMD EPYC).", "r²SCAN+rVV10 single point with independent-particle optics, 2 runs (5 atoms, 200 k-points): 45 s (1 k-point for the optics, 34 empty bands) and 4.3 min (59 empty bands, k·p interpolation between the k-points) on 4 vCPUs (Intel Xeon).", "Together these used 26 vCPU-minutes."]}}